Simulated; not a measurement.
{"material": "amorphous SiO₂/largely crystalline HfO₂ with an oxide layer of 50% Tb and 50% Tm", "family": "dipole layers between amorphous silica and largely crystalline hafnia", "design": {"dopant": "Tb", "codopant": "Tm", "share": 50}, "added_cations_1e14_per_cm2": {"Tb": 3.63, "Tm": 3.63}, "method": "Learned potentials made this structure. NEP89 quenched the two films, and PET-MAD relaxed them, and then, with every mass set to 25 u, melted the middle of the stack at 5000 K, held it at 3200 K for 4.5 ps, cooled it to 1400 K in 9 ps and then to 100 K, and relaxed it. r²SCAN in our DFT code at 500 eV (PAW, Γ point, dipole correction) then relaxed it for up to 12 steps, towards 0.12 eV/Å. Atoms tagged 0 stayed where the potentials put them, and those tagged 2 moved as one body. The undoped stacks' and crystalline oxides' values were calculated beforehand in our DFT code, with the same PAW files. A threshold shift is the vacuum step of a blank, which is the same stack with a layer of HfO₂, less this stack's. The learned potential is poor for open 4f shells, so it melted Y in place of Tb, and only the DFT relaxation tells the two apart. There Tb is trivalent, with its 4f electrons held in the core, so their levels are left out of the gap. The learned potential is poor for open 4f shells, so it melted Lu in place of Tm, and only the DFT relaxation tells the two apart. There Tm is trivalent, with its 4f electrons held in the core, so their levels are left out of the gap.", "check_against_measurements": "This method missed its check: for six elements, differences between mean shifts were 0.32 V off, where 0.25 was allowed and predicting no change gives 0.44. That supports a large change's direction, and not its size. The other quantities are unchecked. No measured shift was compared for Tb. No measured shift was compared for Tm.", "limits": "There is no silicon channel, gate metal or fixed charge, and the layer was put at the interface by hand. The potentials have no explicit long-range electrostatics. PET-MAD's energies favour large dipoles more than r²SCAN's do, so it probably exaggerates differences between layers. The slab's free faces can set its gap. The melt's height is fixed by an assumed volume for each oxide, which the added thickness mostly repeats.", "note": "This is one small glass. Its step scatters from glass to glass by 0.6 to 1.2 V, depending on the layer, so only the mean of many is a prediction. A state's shares are as our DFT code divides it among the atoms, and another division would give other shares.", "caution": "Some of these results are doubtful; see the notes after them.", "zero_of_the_shifts": "The blank only adds HfO₂ to HfO₂, which should shift nothing, yet its vacuum step lies 0.26 ± 0.05 V from that of the stack with no layer, for an unknown cause. So the zero of these shifts is unsure by about that much, and those from the blank were mostly more negative than the measured ones.", "threshold_shift_of_all_cells_V": {"mean": -0.295, "standard_error": 0.077, "cells": 128, "mean_from_the_stack_with_no_layer": -0.03}, "r2SCAN": {"vacuum_step_hafnia_less_silica_eV": -0.605, "slab_gap_eV": 4.274, "highest_filled_state_shares": {"Si": 0.02, "O": 0.95, "Hf": 0.01, "Tm": 0.01, "Tb": 0.01}, "lowest_empty_state_shares": {"Si": 0.18, "O": 0.64, "Hf": 0.06, "Tm": 0.07, "Tb": 0.06}, "threshold_shift_V": -1.37, "largest_force_left_eV_per_angstrom": 0.104, "dopants": {"Tb": {"effective_coordination_number": 5.27, "oxygen_bond_angstrom": 2.281, "share_of_its_oxygens_on_Si": 0.41, "share_of_its_oxygens_on_Hf": 0.53}, "Tm": {"effective_coordination_number": 5.41, "oxygen_bond_angstrom": 2.213, "share_of_its_oxygens_on_Si": 0.39, "share_of_its_oxygens_on_Hf": 0.61}}, "Si_O_Si_bridges": 43, "oxygens_on_one_Si": 10, "O_O_bonds": 0}, "structure_from_the_learned_potentials": {"cell_angstrom": [10.5, 10.5, 29.0], "elements": "Si Si O O O Si O Si Si O O Si O O Si O O O O O O Si O O Si Si Si Si O O O Si O O O O Si O Si O O O O O Si O O O Si O O Si O Si O O Si O O O Si O Si O O O O O Si O Si O O O O Hf O Hf O Hf O O Hf O Hf Hf O O Hf O O O Hf O Hf O Hf O O O Hf O Hf O Hf Hf O Hf O O O O O O O O O O O O Hf O O O O Hf Hf O O Hf O O O Hf Hf Hf O Hf O O Hf O O O Tm Tb O O Tb O O Tm O Tb O Tm Tm O O Tb O O O O", "tags": "01101100010001111011011010111101100111011111110010010011101000001100010021211111222212222112121221111122111221211121212122121212122221222111221111111111111111111111", "positions_angstrom": [[5.265, 9.789, 6.158], [7.418, 5.911, 9.19], [7.531, 4.067, 12.64], [4.364, 3.748, 6.563], [8.517, 5.457, 10.295], [1.671, 5.192, 12.251], [2.082, 4.79, 7.213], [4.171, 7.804, 8.171], [0.012, 1.104, 6.885], [5.263, 9.661, 10.878], [4.382, 6.175, 7.89], [0.307, 8.926, 5.893], [2.952, 1.602, 7.368], [8.325, 1.539, 12.693], [9.904, 8.652, 11.136], [7.122, 2.508, 10.497], [9.585, 7.294, 15.074], [5.263, 8.869, 7.535], [9.546, 3.205, 11.033], [9.852, 10.183, 11.697], [6.665, 4.502, 8.683], [5.335, 7.968, 10.74], [1.794, 2.921, 9.122], [0.81, 10.486, 5.996], [9.389, 0.392, 13.117], [8.231, 9.89, 6.13], [1.992, 8.158, 12.132], [8.77, 8.002, 13.839], [0.567, 5.316, 11.078], [0.089, 1.055, 13.997], [0.596, 0.721, 8.383], [4.376, 2.657, 14.844], [2.034, 4.913, 16.308], [3.448, 6.298, 5.522], [4.139, 8.991, 5.232], [9.267, 7.708, 12.308], [3.832, 0.009, 11.038], [4.64, 3.545, 13.387], [2.056, 1.378, 8.701], [2.987, 9.471, 11.992], [9.205, 8.357, 9.719], [8.712, 9.643, 13.974], [6.467, 7.093, 9.868], [4.679, 3.68, 16.065], [9.899, 4.588, 10.255], [4.033, 1.484, 11.762], [1.498, 8.148, 5.102], [10.365, 4.466, 8.69], [8.119, 2.852, 11.765], [6.758, 9.815, 5.471], [2.825, 8.132, 7.313], [6.03, 3.302, 9.618], [8.307, 6.558, 7.982], [2.994, 7.885, 5.705], [4.012, 7.861, 9.768], [2.931, 0.43, 9.725], [4.009, 3.115, 11.906], [8.932, 0.849, 6.522], [1.311, 8.421, 13.584], [9.318, 9.075, 5.204], [3.603, 5.219, 6.783], [0.397, 2.699, 6.774], [4.455, 2.186, 7.169], [5.073, 0.924, 6.332], [4.952, 3.838, 10.769], [0.955, 8.273, 10.909], [5.297, 2.321, 8.568], [10.45, 8.149, 7.312], [1.056, 3.74, 7.883], [5.304, 7.276, 12.198], [9.045, 8.014, 8.141], [8.076, 9.159, 7.563], [2.134, 5.7, 23.838], [3.864, 9.844, 14.745], [9.13, 5.7, 23.835], [9.127, 8.578, 18.729], [5.635, 1.791, 19.933], [3.977, 5.941, 19.762], [0.217, 7.346, 18.159], [7.435, 0.826, 19.711], [9.123, 2.891, 23.894], [2.129, 0.45, 23.844], [0.381, 1.742, 23.472], [0.385, 0.488, 21.889], [9.119, 3.415, 18.177], [9.136, 9.579, 22.375], [9.135, 0.451, 23.846], [0.38, 3.214, 22.086], [3.882, 6.99, 23.47], [7.586, 7.286, 18.018], [3.873, 9.631, 18.243], [5.632, 8.14, 23.898], [7.405, 5.89, 19.759], [5.627, 0.45, 23.831], [1.928, 8.656, 18.325], [7.39, 0.483, 21.888], [2.133, 4.328, 22.367], [9.012, 4.563, 20.141], [3.902, 1.783, 17.974], [2.076, 1.896, 19.824], [4.004, 5.558, 16.38], [9.108, 7.139, 20.128], [9.127, 4.325, 22.369], [7.368, 5.736, 21.888], [0.417, 6.011, 19.792], [3.916, 0.636, 19.72], [2.174, 4.615, 20.248], [5.625, 4.33, 22.371], [2.134, 2.892, 23.895], [2.241, 7.104, 19.665], [2.132, 8.142, 23.896], [1.041, 5.042, 13.734], [2.12, 9.84, 20.173], [7.46, 9.804, 18.395], [7.386, 8.46, 22.086], [9.324, 1.896, 19.681], [5.627, 5.698, 23.849], [9.166, 9.884, 20.303], [3.87, 0.481, 21.883], [7.402, 4.718, 18.042], [5.633, 9.572, 22.367], [5.624, 2.89, 23.895], [0.269, 9.9, 18.307], [3.883, 8.457, 22.078], [7.333, 7.259, 14.005], [3.877, 1.741, 23.464], [2.081, 3.384, 18.458], [3.879, 3.204, 22.07], [5.678, 4.589, 20.177], [7.381, 6.99, 23.472], [0.385, 8.46, 22.076], [0.386, 5.738, 21.883], [7.374, 3.21, 22.076], [0.414, 0.714, 19.825], [0.385, 6.994, 23.466], [2.134, 9.578, 22.369], [3.886, 5.734, 21.886], [5.745, 8.506, 18.446], [3.812, 4.525, 18.305], [1.759, 8.728, 16.329], [7.378, 1.744, 23.466], [9.137, 8.14, 23.898], [0.622, 2.368, 17.375], [5.588, 9.801, 20.164], [1.269, 6.854, 15.201], [1.817, 10.263, 14.728], [7.468, 2.105, 18.066], [5.502, 1.549, 15.0], [5.133, 8.139, 14.523], [3.431, 6.84, 14.963], [5.848, 5.832, 15.305], [6.142, 5.454, 13.179], [4.315, 6.96, 17.859], [7.939, 5.98, 16.163], [9.304, 4.19, 16.214], [5.634, 3.218, 18.336], [4.722, 0.248, 16.393], [5.816, 8.942, 16.426], [2.585, 3.871, 11.896], [0.731, 3.334, 15.325], [0.39, 4.554, 18.484], [2.528, 6.607, 12.151], [2.814, 2.102, 14.913], [5.716, 7.113, 19.961]]}, "structure_after_r2SCAN": {"cell_angstrom": [10.5, 10.5, 29.0], "elements": "Si Si O O O Si O Si Si O O Si O O Si O O O O O O Si O O Si Si Si Si O O O Si O O O O Si O Si O O O O O Si O O O Si O O Si O Si O O Si O O O Si O Si O O O O O Si O Si O O O O Hf O Hf O Hf O O Hf O Hf Hf O O Hf O O O Hf O Hf O Hf O O O Hf O Hf O Hf Hf O Hf O O O O O O O O O O O O Hf O O O O Hf Hf O O Hf O O O Hf Hf Hf O Hf O O Hf O O O Tm Tb O O Tb O O Tm O Tb O Tm Tm O O Tb O O O O", "tags": "01101100010001111011011010111101100111011111110010010011101000001100010021211111222212222112121221111122111221211121212122121212122221222111221111111111111111111111", "positions_angstrom": [[5.265, 9.789, 6.158], [7.421, 5.905, 9.168], [7.671, 4.01, 12.628], [4.364, 3.748, 6.563], [8.499, 5.451, 10.297], [1.745, 5.243, 12.134], [2.082, 4.79, 7.213], [4.171, 7.804, 8.171], [0.012, 1.104, 6.885], [5.332, 9.727, 10.741], [4.382, 6.175, 7.89], [0.307, 8.926, 5.893], [2.952, 1.602, 7.368], [8.435, 1.478, 12.614], [10.08, 8.688, 11.037], [7.154, 2.496, 10.474], [9.757, 7.299, 14.937], [5.263, 8.869, 7.535], [9.606, 3.192, 10.977], [10.021, 10.216, 11.583], [6.665, 4.502, 8.683], [5.397, 8.04, 10.651], [1.801, 2.921, 9.114], [0.81, 10.486, 5.996], [9.562, 0.388, 13.015], [8.231, 9.89, 6.13], [2.124, 8.149, 12.016], [8.95, 8.002, 13.7], [0.568, 5.374, 11.033], [0.282, 1.069, 13.844], [0.596, 0.721, 8.383], [4.611, 2.636, 14.561], [2.335, 4.704, 16.111], [3.448, 6.298, 5.522], [4.139, 8.991, 5.232], [9.506, 7.716, 12.198], [3.902, 0.052, 10.968], [4.731, 3.65, 13.195], [2.056, 1.378, 8.701], [3.099, 9.512, 11.966], [9.265, 8.377, 9.691], [8.894, 9.637, 13.865], [6.487, 7.124, 9.782], [4.986, 3.584, 15.812], [9.906, 4.607, 10.247], [4.096, 1.548, 11.64], [1.498, 8.148, 5.102], [10.365, 4.466, 8.69], [8.196, 2.796, 11.723], [6.758, 9.815, 5.471], [2.825, 8.132, 7.313], [6.069, 3.292, 9.592], [8.307, 6.558, 7.982], [2.994, 7.885, 5.705], [4.026, 7.891, 9.758], [2.934, 0.423, 9.698], [4.036, 3.175, 11.779], [8.932, 0.849, 6.522], [1.459, 8.355, 13.47], [9.318, 9.075, 5.204], [3.603, 5.219, 6.783], [0.397, 2.699, 6.774], [4.455, 2.186, 7.169], [5.073, 0.924, 6.332], [4.992, 3.916, 10.672], [1.128, 8.334, 10.758], [5.297, 2.321, 8.568], [10.45, 8.149, 7.312], [1.056, 3.74, 7.883], [5.397, 7.355, 12.092], [9.045, 8.014, 8.141], [8.076, 9.159, 7.563], [2.511, 5.646, 23.466], [4.197, 9.877, 14.602], [9.507, 5.645, 23.462], [9.522, 8.498, 18.321], [6.007, 1.719, 19.604], [4.313, 5.894, 19.434], [0.646, 7.21, 17.7], [7.798, 0.725, 19.356], [9.5, 2.836, 23.522], [2.506, 0.395, 23.472], [0.758, 1.687, 23.1], [0.762, 0.433, 21.516], [9.45, 3.321, 17.86], [9.514, 9.524, 22.002], [9.512, 0.396, 23.474], [0.757, 3.16, 21.714], [4.259, 6.935, 23.098], [7.932, 7.191, 17.678], [4.273, 9.62, 17.886], [6.008, 8.085, 23.525], [7.768, 5.831, 19.408], [6.004, 0.395, 23.458], [2.387, 8.589, 18.03], [7.767, 0.428, 21.516], [2.51, 4.273, 21.995], [9.357, 4.494, 19.789], [4.289, 1.736, 17.624], [2.436, 1.833, 19.432], [4.251, 5.466, 16.107], [9.512, 7.076, 19.721], [9.504, 4.27, 21.996], [7.745, 5.682, 21.516], [0.784, 5.937, 19.423], [4.274, 0.608, 19.364], [2.526, 4.552, 19.868], [6.002, 4.275, 21.999], [2.511, 2.837, 23.523], [2.571, 7.056, 19.397], [2.509, 8.087, 23.524], [1.172, 5.103, 13.628], [2.504, 9.79, 19.811], [7.842, 9.712, 18.027], [7.763, 8.406, 21.713], [9.662, 1.814, 19.345], [6.004, 5.643, 23.477], [9.541, 9.798, 19.914], [4.247, 0.426, 21.511], [7.728, 4.622, 17.723], [6.01, 9.517, 21.995], [6.002, 2.835, 23.523], [0.668, 9.792, 17.968], [4.26, 8.402, 21.705], [7.528, 7.226, 13.772], [4.254, 1.686, 23.092], [2.417, 3.344, 18.056], [4.256, 3.15, 21.697], [6.045, 4.536, 19.838], [7.758, 6.935, 23.1], [0.762, 8.406, 21.703], [0.763, 5.683, 21.511], [7.752, 3.155, 21.704], [0.778, 0.656, 19.442], [0.762, 6.939, 23.094], [2.511, 9.523, 21.997], [4.263, 5.679, 21.514], [6.104, 8.448, 18.112], [4.185, 4.481, 18.005], [2.124, 8.712, 16.058], [7.754, 1.689, 23.094], [9.514, 8.085, 23.526], [0.912, 2.25, 17.07], [5.978, 9.736, 19.799], [1.422, 6.814, 15.199], [2.133, 10.246, 14.504], [7.798, 1.991, 17.697], [5.766, 1.559, 14.516], [5.283, 8.065, 14.336], [3.574, 6.734, 14.737], [6.038, 5.781, 15.051], [6.275, 5.452, 12.945], [4.507, 6.973, 17.538], [8.173, 5.863, 15.84], [9.598, 4.109, 15.91], [5.992, 3.174, 18.04], [5.289, 0.291, 16.1], [6.213, 8.876, 16.114], [2.595, 3.881, 11.758], [0.94, 3.199, 14.995], [0.705, 4.448, 18.164], [2.657, 6.601, 11.945], [3.061, 2.079, 14.609], [6.064, 7.039, 19.585]]}, "notes_on_the_results": {"known_limit": "Where our DFT code holds a lanthanide's 4f shell in the core, it uses pslibrary's PAW files with an added f projector. That projector was set by agreement with VASP, so a repeat in VASP isn't wholly independent. "}, "run_times": ["melt and quench of 2 cells with the learned potential PET-MAD, 64 runs (164 atoms): 1,967 to 5,433 s each on 4 vCPUs (AMD EPYC, Intel Xeon).", "r²SCAN relaxation in our DFT code, 128 runs (164 atoms): 155 to 978 s each on 16 vCPUs (AMD EPYC, Intel Xeon).", "HSE06 single point in our DFT code, 4 runs (164 atoms): 608 to 1,750 s each on 16 vCPUs (AMD EPYC, Intel Xeon)."]}